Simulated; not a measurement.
{"formula": "LaNiAs", "space_group": "P6_3/mmc", "property": "optical response and colour of a metal", "method": {"name": "r²SCAN", "program": "dft", "known_error": "In our tests on 21 metals, its reflectance near 633 nm missed the measured one by 4 percentage points in the median, but by 19 to 28 in copper, TiN and AuAl₂, and in an earlier test by 38 in VN."}, "notes": ["The spectrum is that of independent particles, without local fields or spin–orbit coupling. The free electrons' damping isn't calculated, but taken as 0.1 eV. The transitions between bands are smeared by 0.1 eV, and their lifetimes, which would smooth peaks and dips, are left out.", "A reflectance is a flat surface's at normal incidence, and the colour is that of its mirror reflection in daylight. They and ε are means over polarisations. The film is free-standing and has that mean ε, and the sunlight is AM1.5G. The sphere is far smaller than the wavelength, and a value for a range is a mean over photon energy. The dip is the lowest clear local minimum from 390 to 750 nm, and its place is only rough.", "r²SCAN misplaces the f levels of La, so the transitions from or to them are unreliable.", "The lowest plasmon is taken as the first energy at which ε₁ rises through zero with an ε₂ under 2, or under 5 if that zero is sharp. The strongest peak of energy loss can lie far higher. Over 8 eV ε₁ often grazes zero, so the plasmon can be many eV wide, and another zero could have counted. Its energy hasn't been tested against measurement."], "values": {"unscreened_plasma_energy_of_free_electrons_eV": 2.46, "least_unscreened_plasma_energy_over_polarisations_eV": 1.66, "polarisation_of_plasmon_and_onset": "across c", "lowest_plasmon_eV": 14.21, "interband_onset_eV": null, "reflectance_percent": {"450 nm": 40, "550 nm": 45, "633 nm": 47, "650 nm": 46}, "permittivity_at_633_nm": {"ε1": 6.8, "ε2": 18}, "dip_in_reflectance": {"wavelength_nm": 720, "reflectance_percent": 40}, "interband_ε2": {"0.5 eV": 4.9, "0.75 eV": 8.5, "1 eV": 28, "1.25 eV": 19, "1.5 eV": 16, "2 eV": 17, "3 eV": 8.7, "5 eV": 7.6}, "colour_CIELAB": {"L*": 73, "a*": -1, "b*": 6, "C*": 6}, "sunlight_absorbed_by_an_opaque_piece_percent": 55, "daylight_through_a_10_nm_film_percent": 31, "width_of_hyperbolic_range_eV": 0.14, "absorption_of_a_small_sphere_in_water_um2_per_um3": {"400 to 700 nm": 16, "700 to 1350 nm": 5.8}, "mean_interband_ε2_from_800_to_2500_nm": 16}, "structure": {"cell": {"a": 4.153, "c": 8.249}, "sites": [["La", "2a", 0, 0, 0], ["Ni", "2c", "1/3", "2/3", 0.25], ["As", "2d", "1/3", "2/3", 0.75]], "relaxed_in": "r²SCAN", "starting_structure": "a calculated one from the Open Quantum Materials Database"}, "ground_state": {"method": "r²SCAN", "program": "dft", "energy_above_hull_meV_per_atom": 47, "magnetic_order": "none"}, "notes_on_the_results": {"notes": ["The free electrons' plasma energy is 2.46 eV (2.8 across c and 1.7 along c). The plasmon is given for light polarised across c, where the crystal conducts best. That polarisation's ε₁ first rises through zero at 0.60 eV, but with an ε₂ of 8.9 that is too damped to count as a plasmon. The lowest zero that is sharp, or has little loss, is the plasmon at 14.21 eV.", "Up to 8 eV, the mean ε₂ of the transitions between bands has local peaks of 27 at 1.0 eV, 18 at 2.0 eV and 13 at 5.5 eV. For light polarised across c, the ε₂ of the transitions between bands is already over 1 at 0.3 eV, the lowest energy that is looked at, so no onset is given. A clear window, in which it stays under 1 just above the plasmon, is looked for only where the plasmon lies under 5 eV.", "At 633 nm, depending on the polarisation, it reflects 44% across c and 52% along c, a contrast of 8 points.", "Between 0.5 and 5 eV, a small sphere of it in water absorbs with its most prominent peak at 4.40 eV, where its cross-section for each volume is 44 μm² per μm³ and ε is 1.5 + 7.1i for the polarisation that absorbs most. The sphere's plasmon needs ε₁ near −3.5 and a small ε₂.", "From 0.37 eV to 0.51 eV the crystal is hyperbolic: ε₁ is negative for one polarisation and positive for another, and in both larger in size than ε₂. The loss matters least at 0.44 eV, where ε is −26 + 20i across c and 13 + 3.3i along c. Its lower end is set by the positive ε₁, and just beyond it ε is 4.9 + 5.7i along c. Its upper end is set by the negative ε₁, and just beyond it ε is −11 + 12i across c."]}, "run_times": {"this_property": ["r²SCAN single point with independent-particle optics (6 atoms, 726 k-points, 115 bands, k·p interpolation between the k-points): 2.2 min on 4 vCPUs (Intel Xeon)."]}}